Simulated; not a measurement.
{"formula": "CaRh6As4", "space_group": "P-6m2", "property": "Raman spectrum", "method": {"name": "harmonic modes at Γ, from force constants by perturbation theory in r²SCAN", "program": "The DFT code, with our own scripts for the modes and their symmetries", "known_error": "In our tests on 8 metals, half of 23 measured Raman lines were met within 2.1%, but three were 13 to 15% off."}, "notes": ["Only a few kinds of bond are examined in naming a mode's motion, so it may also stretch others.", "The lines' areas aren't calculated.", "The k-points can move a metal's low modes far: in our tests a denser mesh raised one by half in one metal, and made a large imaginary one real in another."], "caution": "Some of these results are doubtful; see the notes after them.", "structure": {"cell": {"a": 7.229, "c": 3.772}, "sites": [["Ca", "1a", 0, 0, 0], ["Rh", "3j", 0.5347, 0.4653, 0], ["Rh", "3k", 0.1999, 0.8001, 0.5], ["As", "1c", "1/3", "2/3", 0], ["As", "3k", 0.8118, 0.1882, 0.5]], "relaxed_in": "r²SCAN", "starting_structure": "a measured one from the Crystallography Open Database"}, "values": {"lines_allowed_by_symmetry": 13, "strongest_line_cm-1": null, "strongest_line_percent_of_area": null, "strongest_line_efficiency_1e-9_per_cm_per_sr": null, "total_efficiency_1e-9_per_cm_per_sr": null, "lines": [{"frequency_cm-1": 91, "symmetry": "E″", "kinetic_energy_and_motion": "Rh 89%"}, {"frequency_cm-1": 119, "symmetry": "E′", "kinetic_energy_and_motion": "Rh 84%"}, {"frequency_cm-1": 130, "symmetry": "E′", "kinetic_energy_and_motion": "As 48%, Ca 31%, Rh 21%"}, {"frequency_cm-1": 143, "symmetry": "E″", "kinetic_energy_and_motion": "Rh 97%"}, {"frequency_cm-1": 160, "symmetry": "E′", "kinetic_energy_and_motion": "Rh 94%"}, {"frequency_cm-1": 178, "symmetry": "E″", "kinetic_energy_and_motion": "As 87%; stretches Rh–As"}, {"frequency_cm-1": 181, "symmetry": "E′", "kinetic_energy_and_motion": "Rh 47%, Ca 37%, As 17%"}, {"frequency_cm-1": 188, "symmetry": "A1′", "kinetic_energy_and_motion": "Rh 98%"}, {"frequency_cm-1": 206, "symmetry": "A1′", "kinetic_energy_and_motion": "Rh 99%"}, {"frequency_cm-1": 214, "symmetry": "E′", "kinetic_energy_and_motion": "As 66%, Rh 30%; stretches Rh–As"}, {"frequency_cm-1": 227, "symmetry": "A1′", "kinetic_energy_and_motion": "As 97%"}, {"frequency_cm-1": 229, "symmetry": "E′", "kinetic_energy_and_motion": "Rh 51%, As 30%, Ca 19%"}, {"frequency_cm-1": 266, "symmetry": "E′", "kinetic_energy_and_motion": "As 89%; stretches Rh–As"}], "optical_modes_by_where_symmetry_allows_them": {"Raman": "3A1′ + 3E″", "infrared": "4A2″", "Raman and infrared": "7E′", "neither Raman nor infrared": "3A2′"}}, "ground_state": {"method": "r²SCAN", "program": "dft", "energy_above_hull_meV_per_atom": 0, "magnetic_order": "none"}, "notes_on_the_results": {"notes": ["In r²SCAN the crystal has no gap, so any laser would be in resonance.", "A separate calculation of its harmonic spectrum, by frozen waves, found no imaginary mode at its own wavevectors."]}, "run_times": {"this_property": ["r²SCAN DFPT Γ-point phonons with their ground state (11 atoms, 637 k-points): 30 min on 16 vCPUs (AMD EPYC)."]}}